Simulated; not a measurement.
{"formula": "KMgF3", "space_group": "Pm-3m", "property": "Bader charges", "method": {"name": "r²SCAN, with Bader's analysis of the density", "program": "our DFT code", "known_error": "In our tests on over 100 crystals, our DFT code's and VASP's mean charges of an element differed by 0.01 e in the median, and by about 0.3 e at most, in perchlorates, where our DFT code's match a calculation with all the electrons."}, "notes": ["A Bader charge is not an oxidation state: in a salt it's usually smaller, and in an alloy it also counts how the atoms share the space.", "Our own script averages the atoms' charges, and gives any maximum of the density on a bond between two like atoms of a non-metal or metalloid to those atoms.", "The remaining notes are on the crystal's structure and ground state.", "The gap of a halide in r²SCAN is typically 25 to 35% too narrow, by our tests."], "structure": {"cell": {"a": 3.981}, "sites": [["K", "1a", 0, 0, 0], ["Mg", "1b", 0.5, 0.5, 0.5], ["F", "3c", 0, 0.5, 0.5]], "relaxed_in": "r²SCAN", "starting_structure": "a measured one from the Crystallography Open Database"}, "values": {"mean_charges_e": {"K": 0.89, "Mg": 1.79, "F": -0.89}, "mean_basin_volumes_Å3": {"K": 16.9, "Mg": 4.4, "F": 13.9}}, "ground_state": {"method": "r²SCAN", "program": "our DFT code", "energy_above_hull_meV_per_atom": 0, "magnetic_order": "none"}, "run_times": {"this_property": ["Our DFT code, r²SCAN single point with Bader charges (5 atoms, 686 k-points): 3 s on 4 vCPUs (AMD EPYC)."]}}